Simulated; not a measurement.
{"formula": "Ca2ScPt4Al3", "space_group": "P-4m2", "property": "plasma frequency and Fermi velocity", "method": {"name": "r²SCAN", "program": "The DFT code and BoltzTraP2 26.3.1", "known_error": "In our tests on 28 metals, its plasma frequencies missed the measured ones by 13% in the median and were mostly too high, most of all in the magnets Fe and FeSn, at 1.7 and 2.6 times the measured."}, "notes": ["BoltzTraP2 interpolated the bands from 693 irreducible k-points. The sums over the Fermi surface are at 300 K, without spin–orbit coupling. The plasma frequency is Drude's, unscreened. All electrons are taken to have one mean free path λ, which isn't calculated. Correlations that make electrons heavier are left out."], "structure": {"cell": {"a": 4.254, "c": 10.748}, "sites": [["Ca", "2g", 0, 0.5, 0.2646], ["Sc", "1a", 0, 0, 0], ["Pt", "1c", 0.5, 0.5, 0.5], ["Pt", "1d", 0, 0, 0.5], ["Pt", "2g", 0, 0.5, 0.8545], ["Al", "1b", 0.5, 0.5, 0], ["Al", "2g", 0, 0.5, 0.622]], "relaxed_in": "r²SCAN", "starting_structure": "a calculated one from the Alexandria database"}, "values": {"plasma_frequency_eV": 3.47, "rms_fermi_velocity_1e5_m_per_s": 3.99, "resistivity_times_mean_free_path_1e-16_ohm_m2": 17.5, "lowest_plasma_frequency_eV": 2.0, "highest_plasma_frequency_eV": 4.01, "resistivity_times_mean_free_path_along_best_axis_1e-16_ohm_m2": 13.1, "resistivity_times_mean_free_path_along_worst_axis_1e-16_ohm_m2": 52.1}, "ground_state": {"method": "r²SCAN", "program": "dft", "energy_above_hull_meV_per_atom": 54, "magnetic_order": "none"}, "notes_on_the_results": {"notes": ["The plasma frequency is 4.01 eV in the ab plane and 2.00 along c, with a root mean square of 3.47. On their own k-mesh, these sums have 0.56 states per eV and atom at the Fermi level.", "The resistivity times λ is 13.1 × 10⁻¹⁶ Ω m² in the ab plane and 52.1 along c, with a harmonic mean of 17.5."]}, "run_times": {"this_property": ["r²SCAN single point with band energies (10 atoms, 256 k-points, bands at 50 k-points): 26 s on 4 vCPUs (AMD EPYC).", "r²SCAN single point with band energies, 6 runs (10 atoms, 256 k-points): from 9 s (bands at 252 k-points) to 22 s (bands at 693 k-points) on 16 vCPUs (AMD EPYC), summing to 99 s.", "BoltzTraP2, band interpolation and Boltzmann transport, 4 runs (10 atoms, 9 bands): from 3 s (252 irreducible k-points) to 7 s (693 irreducible k-points) on 4 vCPUs (AMD EPYC), summing to 20 s.", "Together these used 29 vCPU-minutes."]}}